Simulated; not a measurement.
{"material": "ErAu₂ on 3C-SiC(001)", "family": "contacts to silicon carbide", "design": {"semiconductor": "3C-SiC", "face": "(001)", "contact": "ErAu2"}, "name": "ErAu₂ on 3C-SiC(001)", "semiconductor": "3C-SiC", "semiconductor_face": "(001)", "contact": "ErAu2", "contact_structure": "relaxed from COD 1510393", "contact_space_group": "I4/mmm", "spin": "none, so any magnetic order is left out", "terminating_element": null, "segregated_element": null, "method": "Periodic cells of alternating semiconductor and contact, each with two interfaces and its own orientation of the contact, which takes the strain. The learned potential PET-MAD chose each cell's endings and arrangement. Our DFT code then relaxed all but the semiconductor's middle in r²SCAN (PAW, 480 eV). A barrier joins r²SCAN's Fermi level to the bulk's HSE06 band edges through the electrostatic potential in that middle, with spin–orbit coupling in the valence edge. It and the interface energy are means of the cell's two interfaces. The interface energy is against the bulk semiconductor and the strained contact, whose strain energy is the learned potential's, at the chemical potentials given, which are in the middle of any range that is left free, and against the pure element for any added atoms. That with no reservoir has each cell at the potentials that favour it least, of those that the two crystals allow. A relaxation has settled once its forces are under 0.12 eV/Å and the next step promises under 0.03 eV, or once they are under 0.35 eV/Å and two steps have gained under 0.03 eV.", "check_against_measurements": {"summary": "This method failed its comparison with measurements on such contacts. Against 8 published barriers of cleanly laid or reacted contacts on bare 6H-SiC, it was 0.39 eV off (root mean square), and 0.18 eV too high on average. Seven more, on oxygen-covered 3C-SiC, were 0.71 eV too low. Over all 15, the difference between two contacts was 0.51 eV off, which is worse than the 0.41 eV of predicting none, and had the right sign in only 12 of 23 pairs that differ by 0.2 eV or more. Most compounds, and interface energies, are unchecked. The calculated gaps are 0.11 to 0.14 eV under the measured ones in Hara's thesis (Kyoto University). So these values are this method's, and aren't known to be a real contact's.", "properties": {}}, "known_limit": "Where our DFT code holds a lanthanide's 4f shell in the core, it uses pslibrary's PAW files with an added f projector. That projector was set by agreement with VASP, so a repeat in VASP isn't wholly independent.", "notes": ["with one cell, the barrier is that of the arrangement found, and another search could give a different one", "the 4f electrons of Er are held in the core, as for a trivalent atom", "every interface is clean and at 0 K; the search lets the outer 3 to 4 Å of each crystal mix, which for a reactive metal can take up most or all of the contact, as that may be only 11 Å thick", "the search is short and can miss the lowest arrangement, and the barriers have no image lowering or band bending", "the k-mesh is shifted to leave out the zone's centre, so states at a band's very edge aren't sampled; a negative barrier means that the Fermi level lies in the band, and its size is rough", "VASP supplied the band edges' small steps from the k-mesh to the true extrema, and the spin–orbit shift", "the learned potential was given Y in place of Er"], "electron_barrier_eV": 0.52, "hole_barrier_eV": 1.71, "hse06_band_gap_eV": 2.22, "interface_energy_J_per_m2": 1.94, "interface_energy_with_no_reservoir_J_per_m2": 2.28, "values_are": "means over the cells", "cells_without_a_result": 0, "barrier_standard_error_eV": 0.27, "barrier_standard_error_is": "from the 0.27 eV by which such a contact's cells usually scatter", "chemical_potentials_against_the_elements_eV": {"Si": -0.36, "C": -0.36, "Er": -1.45, "Au": -0.73}, "cells": [{"contact_face": "(001)", "contact_strains_percent": [5.7, 5.7], "area_angstrom2": 75.8, "formula": "C72Au30Er15Si81", "electron_barrier_eV": 0.52, "hole_barrier_eV": 1.71, "interface_energy_J_per_m2": 1.94, "rough_electron_barriers_at_the_semiconductors_upper_and_lower_faces_from_the_field_in_its_middle_eV": [0.4, 0.63], "k_mesh": [4, 4, 1], "largest_force_eV_per_angstrom": 0.054, "relaxation_settled": true, "thickest_mixed_layer_angstrom": 0.0, "contact_atoms": 45, "contact_atoms_over_3.6_angstrom_from_the_semiconductors": 29, "structure_from_the_learned_potential": {"lattice_angstrom": [[6.157, 6.157, 0.0], [-6.157, 6.157, 0.0], [3.156, -0.006, 35.193]], "species": ["Au", "Au", "Au", "Au", "Au", "Er", "Er", "Er", "Er", "Er", "Au", "Au", "Au", "Au", "Au", "Si", "Si", "Si", "Si", "Si", "Si", "Si", "Si", "C", "C", "C", "C", "C", "C", "C", "C", "Si", "Si", "Si", "Si", "Si", "Si", "Si", "Si", "C", "C", "C", "C", "C", "C", "C", "C", "Si", "Si", "Si", "Si", "Si", "Si", "Si", "Si", "C", "C", "C", "C", "C", "C", "C", "C", "Si", "Si", "Si", "Si", "Si", "Si", "Si", "Si", "C", "C", "C", "C", "C", "C", "C", "C", "Si", "Si", "Si", "Si", "Si", "Si", "Si", "Si", "C", "C", "C", "C", "C", "C", "C", "C", "Si", "Si", "Si", "Si", "Si", "Si", "Si", "Si", "C", "C", "C", "C", "C", "C", "C", "C", "Si", "Si", "Si", "Si", "Si", "Si", "Si", "Si", "C", "C", "C", "C", "C", "C", "C", "C", "Si", "Si", "Si", "Si", "Si", "Si", "Si", "Si", "C", "C", "C", "C", "C", "C", "C", "C", "Si", "Si", "Si", "Si", "Si", "Si", "Si", "Si", "C", "C", "C", "C", "C", "C", "C", "C", "Si", "Si", "Si", "Si", "Si", "Si", "Si", "Si", "Si", "Au", "Au", "Au", "Au", "Au", "Er", "Er", "Er", "Er", "Er", "Au", "Au", "Au", "Au", "Au", "Au", "Au", "Au", "Au", "Au", "Er", "Er", "Er", "Er", "Er", "Au", "Au", "Au", "Au", "Au"], "cartesian_positions_angstrom": [[1.889, 6.988, -15.198], [-3.098, 4.613, -15.086], [-1.937, 8.397, -15.193], [5.538, 5.862, -15.012], [0.588, 3.364, -15.004], [-4.391, 7.09, -13.556], [-0.656, 5.927, -13.707], [0.617, 9.456, -13.699], [-1.802, 2.136, -13.556], [3.066, 4.617, -13.565], [1.955, 7.188, -12.412], [-3.084, 4.62, -12.267], [-1.993, 8.199, -12.405], [-0.463, 11.561, -12.15], [0.441, 3.84, -12.145], [-1.275, 1.517, -10.411], [-1.491, 4.574, -10.422], [1.278, 1.573, -10.401], [1.484, 10.829, -10.422], [1.837, 4.624, -10.299], [4.315, 4.618, -10.299], [-1.197, 7.706, -10.232], [1.191, 7.698, -10.231], [-1.531, 3.073, -9.298], [-4.628, 6.172, -9.296], [1.518, 9.295, -9.292], [-1.52, 6.107, -9.292], [4.595, 6.17, -9.245], [1.562, 3.076, -9.24], [-1.542, 9.25, -9.219], [1.539, 6.152, -9.22], [-3.078, 3.09, -8.217], [-3.08, 6.153, -8.216], [0.005, 3.082, -8.18], [6.15, 6.163, -8.18], [3.078, 6.188, -8.15], [-3.078, 9.213, -8.147], [-0.002, 9.278, -8.149], [0.001, 6.123, -8.149], [-3.08, 4.621, -7.111], [-0.001, 1.544, -7.09], [-0.001, 7.7, -7.093], [3.072, 7.728, -7.086], [-3.073, 7.672, -7.085], [3.079, 4.622, -7.077], [0.003, 10.797, -7.066], [-0.005, 4.604, -7.064], [-1.541, 1.55, -5.994], [-4.617, 7.69, -5.994], [-4.611, 4.624, -5.992], [-1.548, 4.616, -5.992], [1.537, 7.705, -5.991], [-1.538, 7.691, -5.99], [1.541, 4.616, -5.983], [4.616, 4.625, -5.983], [-1.542, 3.082, -4.9], [-1.54, 6.155, -4.901], [-4.616, 6.157, -4.9], [1.541, 3.074, -4.902], [1.539, 6.162, -4.903], [1.539, 9.241, -4.901], [-1.54, 9.235, -4.903], [4.616, 6.166, -4.902], [0.0, 0.0, -3.81], [0.0, 3.079, -3.81], [-3.079, 3.079, -3.81], [-3.079, 6.157, -3.81], [3.079, 3.079, -3.81], [3.079, 6.157, -3.81], [0.0, 6.157, -3.81], [0.0, 9.236, -3.81], [0.0, 1.539, -2.721], [0.0, 4.618, -2.721], [-3.079, 4.618, -2.721], [-3.079, 7.696, -2.721], [3.079, 4.618, -2.721], [3.079, 7.696, -2.721], [0.0, 7.696, -2.721], [0.0, 10.775, -2.721], [1.539, 10.775, -1.633], [1.539, 1.539, -1.633], [4.618, 7.696, -1.633], [-1.539, 4.618, -1.633], [-1.539, 7.696, -1.633], [4.618, 4.618, -1.633], [1.539, 4.618, -1.633], [1.539, 7.696, -1.633], [-4.618, 6.157, -0.544], [1.539, 3.079, -0.544], [-1.539, 3.079, -0.544], [-1.539, 6.157, -0.544], [-1.539, 9.236, -0.544], [4.618, 6.157, -0.544], [1.539, 6.157, -0.544], [1.539, 9.236, -0.544], [-3.079, 3.079, 0.544], [-3.079, 6.157, 0.544], [0.0, 0.0, 0.544], [0.0, 3.079, 0.544], [0.0, 6.157, 0.544], [0.0, 9.236, 0.544], [3.079, 3.079, 0.544], [3.079, 6.157, 0.544], [-3.079, 4.618, 1.633], [-3.079, 7.696, 1.633], [0.0, 1.539, 1.633], [0.0, 4.618, 1.633], [0.0, 7.696, 1.633], [0.0, 10.775, 1.633], [3.079, 4.618, 1.633], [3.079, 7.696, 1.633], [4.618, 7.696, 2.721], [-1.539, 4.618, 2.721], [-4.618, 4.618, 2.721], [1.539, 1.539, 2.721], [1.539, 4.618, 2.721], [1.539, 7.696, 2.721], [-1.539, 7.696, 2.721], [4.618, 4.618, 2.721], [-1.539, 3.079, 3.81], [-1.539, 6.157, 3.81], [-4.618, 6.157, 3.81], [1.539, 3.079, 3.81], [1.539, 6.157, 3.81], [1.539, 9.236, 3.81], [-1.539, 9.236, 3.81], [4.618, 6.157, 3.81], [0.003, 0.008, 4.89], [0.002, 3.07, 4.896], [-3.073, 3.076, 4.901], [-3.074, 6.165, 4.902], [3.075, 3.067, 4.902], [3.074, 6.156, 4.901], [-0.001, 6.161, 4.897], [-0.002, 9.224, 4.891], [-0.0, 10.772, 5.947], [0.0, 4.615, 5.973], [3.054, 4.605, 5.988], [-3.055, 4.626, 5.987], [0.018, 1.54, 6.006], [3.078, 7.694, 6.004], [-0.018, 7.692, 6.007], [-3.078, 7.694, 6.026], [-4.622, 4.62, 7.021], [-1.536, 10.764, 7.021], [-1.526, 1.531, 7.087], [1.504, 4.603, 7.081], [1.527, 7.696, 7.087], [-1.504, 4.625, 7.08], [-4.611, 7.688, 7.133], [-1.545, 7.699, 7.134], [1.513, 9.262, 8.117], [4.643, 6.123, 8.116], [1.503, 6.144, 8.156], [-1.503, 3.084, 8.155], [-4.611, 6.123, 8.174], [-1.547, 9.263, 8.177], [1.509, 3.072, 8.244], [-1.509, 6.156, 8.245], [-3.082, 3.311, 9.153], [3.082, 5.91, 9.151], [-3.079, 5.748, 9.216], [3.079, 3.477, 9.224], [0.003, 12.01, 9.232], [-0.002, 9.529, 9.237], [-0.042, 3.059, 9.35], [0.043, 6.168, 9.355], [3.084, 7.689, 10.689], [-0.599, 1.169, 11.064], [0.609, 8.055, 11.067], [0.003, 4.606, 11.266], [-3.634, 6.061, 11.506], [-2.509, 9.315, 11.51], [0.006, 10.766, 12.564], [2.482, 5.794, 12.69], [-2.47, 3.422, 12.694], [1.3, 2.227, 12.9], [-1.286, 6.986, 12.894], [4.912, 7.068, 14.05], [1.252, 8.306, 14.055], [0.018, 4.614, 14.194], [-2.312, 9.606, 14.288], [-3.814, 5.769, 14.286], [1.367, 2.15, 15.792], [2.477, 5.817, 15.649], [-1.258, 7.074, 15.786], [-2.399, 3.406, 15.652], [0.029, 10.762, 15.648], [-2.407, 9.557, 17.246], [4.98, 7.068, 17.029], [1.27, 8.31, 17.034], [0.044, 4.607, 17.154], [-3.658, 5.82, 17.237], [1.257, 2.16, 18.674], [2.51, 5.905, 18.562], [-1.159, 7.06, 18.673], [-2.414, 3.318, 18.567], [0.051, 10.768, 18.61]]}, "structure_relaxed_in_r2scan": {"lattice_angstrom": [[6.157, 6.157, 0.0], [-6.157, 6.157, 0.0], [3.13, 0.001, 35.017]], "species": ["Au", "Au", "Au", "Au", "Au", "Er", "Er", "Er", "Er", "Er", "Au", "Au", "Au", "Au", "Au", "Si", "Si", "Si", "Si", "Si", "Si", "Si", "Si", "C", "C", "C", "C", "C", "C", "C", "C", "Si", "Si", "Si", "Si", "Si", "Si", "Si", "Si", "C", "C", "C", "C", "C", "C", "C", "C", "Si", "Si", "Si", "Si", "Si", "Si", "Si", "Si", "C", "C", "C", "C", "C", "C", "C", "C", "Si", "Si", "Si", "Si", "Si", "Si", "Si", "Si", "C", "C", "C", "C", "C", "C", "C", "C", "Si", "Si", "Si", "Si", "Si", "Si", "Si", "Si", "C", "C", "C", "C", "C", "C", "C", "C", "Si", "Si", "Si", "Si", "Si", "Si", "Si", "Si", "C", "C", "C", "C", "C", "C", "C", "C", "Si", "Si", "Si", "Si", "Si", "Si", "Si", "Si", "C", "C", "C", "C", "C", "C", "C", "C", "Si", "Si", "Si", "Si", "Si", "Si", "Si", "Si", "C", "C", "C", "C", "C", "C", "C", "C", "Si", "Si", "Si", "Si", "Si", "Si", "Si", "Si", "C", "C", "C", "C", "C", "C", "C", "C", "Si", "Si", "Si", "Si", "Si", "Si", "Si", "Si", "Si", "Au", "Au", "Au", "Au", "Au", "Er", "Er", "Er", "Er", "Er", "Au", "Au", "Au", "Au", "Au", "Au", "Au", "Au", "Au", "Au", "Er", "Er", "Er", "Er", "Er", "Au", "Au", "Au", "Au", "Au"], "cartesian_positions_angstrom": [[1.94, 6.938, -15.123], [-3.09, 4.614, -15.006], [-1.972, 8.445, -15.119], [5.468, 5.937, -14.841], [0.667, 3.296, -14.84], [-4.379, 7.062, -13.463], [-0.661, 5.971, -13.781], [0.635, 9.417, -13.778], [-1.802, 2.172, -13.462], [3.069, 4.615, -13.454], [1.913, 7.251, -12.4], [-3.084, 4.618, -12.241], [-1.938, 8.136, -12.394], [-0.346, 11.382, -12.123], [0.333, 4.014, -12.121], [-1.289, 1.519, -10.424], [-1.503, 4.578, -10.384], [1.292, 1.562, -10.42], [1.497, 10.817, -10.384], [1.811, 4.628, -10.3], [4.343, 4.609, -10.298], [-1.192, 7.694, -10.211], [1.19, 7.7, -10.21], [-1.531, 3.069, -9.288], [-4.627, 6.168, -9.286], [1.519, 9.29, -9.27], [-1.52, 6.104, -9.27], [4.602, 6.166, -9.254], [1.554, 3.072, -9.254], [-1.546, 9.249, -9.21], [1.544, 6.145, -9.21], [-3.075, 3.085, -8.204], [-3.083, 6.152, -8.203], [0.007, 3.083, -8.181], [6.149, 6.154, -8.181], [3.084, 6.186, -8.152], [-3.085, 9.209, -8.151], [-0.006, 9.276, -8.14], [0.004, 6.118, -8.141], [-3.079, 4.618, -7.098], [-0.0, 1.54, -7.092], [-0.001, 7.697, -7.085], [3.074, 7.72, -7.079], [-3.075, 7.674, -7.08], [3.078, 4.619, -7.079], [0.001, 10.794, -7.057], [-0.002, 4.6, -7.057], [-1.538, 1.548, -5.994], [-4.619, 7.689, -5.994], [-4.611, 4.622, -5.989], [-1.546, 4.614, -5.989], [1.537, 7.702, -5.988], [-1.538, 7.692, -5.988], [1.544, 4.614, -5.984], [4.613, 4.622, -5.983], [-1.541, 3.079, -4.897], [-1.539, 6.155, -4.898], [-4.616, 6.157, -4.897], [1.542, 3.073, -4.9], [1.54, 6.159, -4.9], [1.539, 9.238, -4.898], [-1.54, 9.235, -4.9], [4.615, 6.164, -4.9], [0.0, 0.0, -3.81], [0.0, 3.079, -3.81], [-3.079, 3.079, -3.81], [-3.079, 6.157, -3.81], [3.079, 3.079, -3.81], [3.079, 6.157, -3.81], [0.0, 6.157, -3.81], [0.0, 9.236, -3.81], [0.0, 1.539, -2.721], [0.0, 4.618, -2.721], [-3.079, 4.618, -2.721], [-3.079, 7.696, -2.721], [3.079, 4.618, -2.721], [3.079, 7.696, -2.721], [0.0, 7.696, -2.721], [0.0, 10.775, -2.721], [1.539, 10.775, -1.633], [1.539, 1.539, -1.633], [4.618, 7.696, -1.633], [-1.539, 4.618, -1.633], [-1.539, 7.696, -1.633], [4.618, 4.618, -1.633], [1.539, 4.618, -1.633], [1.539, 7.696, -1.633], [-4.618, 6.157, -0.544], [1.539, 3.079, -0.544], [-1.539, 3.079, -0.544], [-1.539, 6.157, -0.544], [-1.539, 9.236, -0.544], [4.618, 6.157, -0.544], [1.539, 6.157, -0.544], [1.539, 9.236, -0.544], [-3.079, 3.079, 0.544], [-3.079, 6.157, 0.544], [0.0, 0.0, 0.544], [0.0, 3.079, 0.544], [0.0, 6.157, 0.544], [0.0, 9.236, 0.544], [3.079, 3.079, 0.544], [3.079, 6.157, 0.544], [-3.079, 4.618, 1.633], [-3.079, 7.696, 1.633], [0.0, 1.539, 1.633], [0.0, 4.618, 1.633], [0.0, 7.696, 1.633], [0.0, 10.775, 1.633], [3.079, 4.618, 1.633], [3.079, 7.696, 1.633], [4.618, 7.696, 2.721], [-1.539, 4.618, 2.721], [-4.618, 4.618, 2.721], [1.539, 1.539, 2.721], [1.539, 4.618, 2.721], [1.539, 7.696, 2.721], [-1.539, 7.696, 2.721], [4.618, 4.618, 2.721], [-1.539, 3.079, 3.81], [-1.539, 6.157, 3.81], [-4.618, 6.157, 3.81], [1.539, 3.079, 3.81], [1.539, 6.157, 3.81], [1.539, 9.236, 3.81], [-1.539, 9.236, 3.81], [4.618, 6.157, 3.81], [0.004, 0.011, 4.89], [0.003, 3.071, 4.897], [-3.073, 3.079, 4.902], [-3.074, 6.166, 4.906], [3.074, 3.068, 4.906], [3.074, 6.157, 4.902], [-0.003, 6.164, 4.897], [-0.003, 9.224, 4.89], [0.0, 10.775, 5.941], [0.001, 4.617, 5.969], [3.056, 4.606, 5.989], [-3.055, 4.629, 5.989], [0.02, 1.542, 6.004], [3.079, 7.696, 6.001], [-0.02, 7.693, 6.004], [-3.078, 7.696, 6.029], [-4.626, 4.626, 7.018], [-1.53, 10.766, 7.018], [-1.522, 1.533, 7.082], [1.5, 4.605, 7.082], [1.523, 7.701, 7.082], [-1.498, 4.629, 7.082], [-4.609, 7.689, 7.14], [-1.546, 7.703, 7.14], [1.513, 9.264, 8.1], [4.646, 6.127, 8.1], [1.498, 6.15, 8.151], [-1.496, 3.083, 8.15], [-4.622, 6.119, 8.179], [-1.533, 9.272, 8.179], [1.513, 3.08, 8.253], [-1.512, 6.155, 8.252], [-3.084, 3.311, 9.124], [3.086, 5.923, 9.125], [-3.088, 5.769, 9.235], [3.09, 3.465, 9.236], [-0.015, 12.045, 9.247], [0.018, 9.504, 9.247], [-0.038, 3.023, 9.352], [0.04, 6.209, 9.354], [3.083, 7.696, 10.664], [-0.563, 1.173, 11.123], [0.574, 8.062, 11.121], [0.006, 4.613, 11.262], [-3.572, 6.058, 11.526], [-2.57, 9.328, 11.526], [0.011, 10.772, 12.531], [2.433, 5.861, 12.7], [-2.414, 3.366, 12.704], [1.329, 2.203, 12.96], [-1.309, 7.024, 12.955], [4.921, 7.017, 13.979], [1.25, 8.364, 13.982], [0.014, 4.618, 14.122], [-2.295, 9.629, 14.241], [-3.828, 5.75, 14.242], [1.36, 2.136, 15.801], [2.486, 5.821, 15.594], [-1.278, 7.079, 15.798], [-2.418, 3.404, 15.597], [0.027, 10.762, 15.626], [-2.42, 9.566, 17.209], [4.984, 7.053, 16.95], [1.246, 8.323, 16.956], [0.037, 4.609, 17.074], [-3.664, 5.807, 17.209], [1.254, 2.153, 18.606], [2.5, 5.923, 18.394], [-1.179, 7.068, 18.604], [-2.421, 3.29, 18.397], [0.037, 10.769, 18.501]]}}], "notes_on_the_results": {"notes": ["the search could add or remove atoms at the chemical potentials given, as if from a reservoir, and the interface energy includes what that gained; had the two crystals been their only source, with pure elements left over, the same cells would give 2.28 J/m², or less if those elements reacted in turn"]}, "run_times": ["structure search with the learned potential PET-MAD, 3 runs (136 to 198 atoms): 628 to 1,011 s each on 16 vCPUs (AMD EPYC).", "r²SCAN relaxation in our DFT code (198 atoms): 313 s on 16 vCPUs (Intel Xeon).", "r²SCAN single point in our DFT code (198 atoms): 1,277 s on 16 vCPUs (Intel Xeon)."]}